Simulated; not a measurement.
{"formula": "CaPdAg4", "space_group": "F-43m", "property": "Bader charges", "method": {"name": "r²SCAN, with Bader's analysis of the density", "program": "our DFT code", "known_error": "In our tests on over 100 crystals, our DFT code's and VASP's mean charges of an element differed by 0.01 e in the median, and by about 0.3 e at most, in perchlorates, where our DFT code's match a calculation with all the electrons."}, "notes": ["A Bader charge is not an oxidation state: in a salt it's usually smaller, and in an alloy it also counts how the atoms share the space.", "Our own script averages the atoms' charges, and gives any maximum of the density on a bond between two like atoms of a non-metal or metalloid to those atoms.", "Electrons between the atoms, as in an electride, count as an atom's unless the density has a maximum there."], "values": {"mean_charges_e": {"Ca": 1.43, "Pd": -0.54, "Ag": -0.22}, "mean_basin_volumes_Å3": {"Ca": 13.7, "Pd": 24.1, "Ag": 19.3}}, "structure": {"cell": {"a": 7.722}, "sites": [["Ca", "4a", 0, 0, 0], ["Pd", "4c", 0.25, 0.25, 0.25], ["Ag", "16e", 0.6246, 0.6246, 0.6246]], "relaxed_in": "r²SCAN", "starting_structure": "a calculated one from the Alexandria database"}, "ground_state": {"method": "r²SCAN", "program": "our DFT code", "energy_above_hull_meV_per_atom": 73, "magnetic_order": "none"}, "run_times": {"this_property": ["Our DFT code, r²SCAN single point with Bader charges (6 atoms, 9×9×9 k-mesh): 13 s on 4 vCPUs (AMD EPYC)."]}}